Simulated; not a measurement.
{"material": "amorphous B₀.₉Pr₀.₁O₁.₅ on GaN", "family": "amorphous insulators on GaN and silicon carbide", "design": {"channel": "GaN", "host": "B", "guest": "Pr", "share": 0.1, "nitrogen": 0}, "what": "one periodic stack of amorphous B₀.₉Pr₀.₁O₁.₅ and GaN(0001), with two interfaces", "formula": "Ga120Pr5B47H18N120O87", "method": "Quenched from the melt with the learned potential PET-MAD, and partly relaxed in r²SCAN (our DFT code) with the channel's inner planes held. The barriers use this stack's line-up, HSE06 edges for the channel, and dielectric-dependent PBE0 edges for the vibrating glass. The channel is two mirrored halves, whose backs are capped with hydrogen and face each other across a gap.", "check_against_measurements": {"summary": "Barriers for holes were compared with 18 photoemission values from three groups, mostly of simple oxides on GaN. A change of insulator within one group's values was 0.63 eV off, against 1.03 eV for predicting no change, but among the metal oxides alone it was hardly better than predicting no change. Barriers for electrons failed the same check (1.6 eV off, no better than no change), and oxynitrides, the interface's own dipole and the other properties are unchecked.", "properties": {"barrier for holes": {"bar": "missed, with an error in a change of 0.63 eV, where 0.5 was allowed and predicting no change gives 1.03", "least_change_taken_as_resolved": "0.65 eV"}}, "failed": {"barrier for electrons": "an error in a change of 1.63 eV, against a bar of 0.50 and 1.60 for predicting no change"}}, "known_limit": "Against 12 measured cases on GaN and SiC, ten of this method's conduction edges were within about 0.8 eV, as often high as low. MgO's was about 3 eV too low, and that of an oxide of Al and Ti 1.5 eV too high. So a change in the barrier for electrons between insulators was no better than predicting none. Where our DFT code holds a lanthanide's 4f shell in the core, it uses pslibrary's PAW files with an added f projector. That projector was set by agreement with VASP, so a repeat in VASP isn't wholly independent.", "caveats": ["The learned potential treated Pr as La. DFT has Pr with its 4f shell in the core, so the edges leave out any 4f levels.", "By our own rule, a cell is partly crystallised if its cations' strongest Bragg peak is over half a perfect crystal's. Glassy ones have 0.15 to 0.4 of it, and some lie between.", "The hybrid's gaps of these glasses can miss those of real films by about 2 eV either way. Silica's is 9.9 eV against a measured 8.9 (Afanas'ev and Stesmans, 2000), and MgO's barriers on GaN are 2.3 eV for holes and 0.1 for electrons, against a measured 1.2 and 2.8 (Supardan and colleagues, 2019)."], "quench_ps": 13.8, "partly_crystallised": false, "strongest_bragg_peak_of_the_cations": 0.136, "barriers_ev": {"electrons": 5.08, "holes": 0.854}, "r2scan_gap_at_one_k_point_ev": 0.757, "largest_force_left_ev_angstrom": 0.19, "structure_from_learned_potential": {"lattice_angstrom": [[9.567, 5.524, 0.0], [-9.567, 5.524, 0.0], [0.0, 0.0, 47.766]], "sites_fractional": [["Ga", 0.9961, 0.4956, 0.5868], ["Ga", 0.1675, 0.8354, 0.5879], ["Ga", 0.9955, 0.9938, 0.5884], ["Ga", 0.1619, 0.3273, 0.5852], ["Ga", 0.3331, 0.6583, 0.5886], ["Ga", 0.3281, 0.1651, 0.5837], ["Ga", 0.5002, 0.4998, 0.5823], ["Ga", 0.6668, 0.8295, 0.5863], ["Ga", 0.4953, 0.9995, 0.5865], ["Ga", 0.6598, 0.3357, 0.5885], ["Ga", 0.8318, 0.6638, 0.5891], ["Ga", 0.8356, 0.1713, 0.5893], ["N", 0.1678, 0.6655, 0.5761], ["N", 0.3312, 0.999, 0.5726], ["N", 0.1584, 0.1598, 0.5732], ["N", 0.3313, 0.4964, 0.572], ["N", 0.4959, 0.8302, 0.5753], ["N", 0.4973, 0.3325, 0.5714], ["N", 0.6675, 0.6647, 0.5729], ["N", 0.8315, 0.0019, 0.5752], ["N", 0.6648, 0.1682, 0.5762], ["N", 0.8295, 0.4958, 0.5742], ["N", 0.9987, 0.8292, 0.5743], ["N", 0.9994, 0.3327, 0.5728], ["Ga", 0.167, 0.6665, 0.5339], ["Ga", 0.3328, 0.9993, 0.5323], ["Ga", 0.1647, 0.1653, 0.5325], ["Ga", 0.3326, 0.4998, 0.5319], ["Ga", 0.4991, 0.8325, 0.5335], ["Ga", 0.5005, 0.3331, 0.5315], ["Ga", 0.6681, 0.6669, 0.5323], ["Ga", 0.834, 0.0014, 0.5337], ["Ga", 0.6672, 0.1677, 0.534], ["Ga", 0.8325, 0.4995, 0.5334], ["Ga", 0.9997, 0.8327, 0.5336], ["Ga", 0.9995, 0.3332, 0.5326], ["N", 0.0, 0.5, 0.5196], ["N", 0.1667, 0.8333, 0.5196], ["N", 0.0, 0.0, 0.5196], ["N", 0.1667, 0.3333, 0.5196], ["N", 0.3333, 0.6667, 0.5196], ["N", 0.3333, 0.1667, 0.5196], ["N", 0.5, 0.5, 0.5196], ["N", 0.6667, 0.8333, 0.5196], ["N", 0.5, 0.0, 0.5196], ["N", 0.6667, 0.3333, 0.5196], ["N", 0.8333, 0.6667, 0.5196], ["N", 0.8333, 0.1667, 0.5196], ["Ga", 0.0, 0.5, 0.4786], ["Ga", 0.1667, 0.8333, 0.4786], ["Ga", 0.0, 0.0, 0.4786], ["Ga", 0.1667, 0.3333, 0.4786], ["Ga", 0.3333, 0.6667, 0.4786], ["Ga", 0.3333, 0.1667, 0.4786], ["Ga", 0.5, 0.5, 0.4786], ["Ga", 0.6667, 0.8333, 0.4786], ["Ga", 0.5, 0.0, 0.4786], ["Ga", 0.6667, 0.3333, 0.4786], ["Ga", 0.8333, 0.6667, 0.4786], ["Ga", 0.8333, 0.1667, 0.4786], ["N", 0.1667, 0.6667, 0.4652], ["N", 0.3333, 1.0, 0.4652], ["N", 0.1667, 0.1667, 0.4652], ["N", 0.3333, 0.5, 0.4652], ["N", 0.5, 0.8333, 0.4652], ["N", 0.5, 0.3333, 0.4652], ["N", 0.6667, 0.6667, 0.4652], ["N", 0.8333, 1.0, 0.4652], ["N", 0.6667, 0.1667, 0.4652], ["N", 0.8333, 0.5, 0.4652], ["N", 0.0, 0.8333, 0.4652], ["N", 1.0, 0.3333, 0.4652], ["Ga", 0.1667, 0.6667, 0.4243], ["Ga", 0.3333, 1.0, 0.4243], ["Ga", 0.1667, 0.1667, 0.4243], ["Ga", 0.3333, 0.5, 0.4243], ["Ga", 0.5, 0.8333, 0.4243], ["Ga", 0.5, 0.3333, 0.4243], ["Ga", 0.6667, 0.6667, 0.4243], ["Ga", 0.8333, 1.0, 0.4243], ["Ga", 0.6667, 0.1667, 0.4243], ["Ga", 0.8333, 0.5, 0.4243], ["Ga", 0.0, 0.8333, 0.4243], ["Ga", 1.0, 0.3333, 0.4243], ["N", 0.0, 0.5, 0.4109], ["N", 0.1667, 0.8333, 0.4109], ["N", 0.0, 0.0, 0.4109], ["N", 0.1667, 0.3333, 0.4109], ["N", 0.3333, 0.6667, 0.4109], ["N", 0.3333, 0.1667, 0.4109], ["N", 0.5, 0.5, 0.4109], ["N", 0.6667, 0.8333, 0.4109], ["N", 0.5, 0.0, 0.4109], ["N", 0.6667, 0.3333, 0.4109], ["N", 0.8333, 0.6667, 0.4109], ["N", 0.8333, 0.1667, 0.4109], ["Ga", 0.0, 0.5, 0.3699], ["Ga", 0.1667, 0.8333, 0.3699], ["Ga", 0.0, 0.0, 0.3699], ["Ga", 0.1667, 0.3333, 0.3699], ["Ga", 0.3333, 0.6667, 0.3699], ["Ga", 0.3333, 0.1667, 0.3699], ["Ga", 0.5, 0.5, 0.3699], ["Ga", 0.6667, 0.8333, 0.3699], ["Ga", 0.5, 0.0, 0.3699], ["Ga", 0.6667, 0.3333, 0.3699], ["Ga", 0.8333, 0.6667, 0.3699], ["Ga", 0.8333, 0.1667, 0.3699], ["N", 0.1667, 0.6667, 0.3565], ["N", 0.3333, 1.0, 0.3565], ["N", 0.1667, 0.1667, 0.3565], ["N", 0.3333, 0.5, 0.3565], ["N", 0.5, 0.8333, 0.3565], ["N", 0.5, 0.3333, 0.3565], ["N", 0.6667, 0.6667, 0.3565], ["N", 0.8333, 1.0, 0.3565], ["N", 0.6667, 0.1667, 0.3565], ["N", 0.8333, 0.5, 0.3565], ["N", 0.0, 0.8333, 0.3565], ["N", 1.0, 0.3333, 0.3565], ["H", 0.3333, 1.0, 0.3351], ["H", 0.1667, 0.1667, 0.3351], ["H", 0.3333, 0.5, 0.3351], ["H", 0.5, 0.8333, 0.3351], ["H", 0.6667, 0.6667, 0.3351], ["H", 0.6667, 0.1667, 0.3351], ["H", 0.8333, 0.5, 0.3351], ["H", 0.0, 0.8333, 0.3351], ["H", 1.0, 0.3333, 0.3351], ["Ga", 0.9953, 0.4988, 0.0009], ["Ga", 0.1691, 0.8378, 0.0008], ["Ga", 0.9986, 0.997, 0.0065], ["Ga", 0.1656, 0.3328, 0.002], ["Ga", 0.3291, 0.6663, 0.0019], ["Ga", 0.3374, 0.1616, 0.998], ["Ga", 0.4873, 0.4898, 0.9997], ["Ga", 0.6604, 0.831, 0.9999], ["Ga", 0.5029, 0.995, 0.9989], ["Ga", 0.6694, 0.3332, 0.0005], ["Ga", 0.8306, 0.6658, 0.0015], ["Ga", 0.8424, 0.1674, 0.9993], ["N", 0.1604, 0.6671, 0.0134], ["N", 0.3398, 0.0005, 0.0138], ["N", 0.1693, 0.1644, 0.0122], ["N", 0.3294, 0.4981, 0.0149], ["N", 0.4967, 0.8295, 0.015], ["N", 0.4995, 0.3291, 0.0126], ["N", 0.6583, 0.6604, 0.0118], ["N", 0.8312, 0.9962, 0.0137], ["N", 0.6721, 0.1649, 0.0118], ["N", 0.8305, 0.5013, 0.0146], ["N", 0.9973, 0.8305, 0.0146], ["N", 0.0016, 0.3348, 0.0145], ["Ga", 0.1658, 0.6667, 0.0544], ["Ga", 0.3351, 0.0004, 0.0542], ["Ga", 0.1691, 0.1678, 0.0547], ["Ga", 0.3335, 0.5005, 0.055], ["Ga", 0.4994, 0.8333, 0.0549], ["Ga", 0.5001, 0.3327, 0.0539], ["Ga", 0.6648, 0.6657, 0.0538], ["Ga", 0.8314, 0.9996, 0.055], ["Ga", 0.667, 0.1659, 0.0536], ["Ga", 0.833, 0.4999, 0.0549], ["Ga", 0.9999, 0.8315, 0.0555], ["Ga", 1.0, 0.3337, 0.0548], ["N", 0.0, 0.5, 0.0678], ["N", 0.1667, 0.8333, 0.0678], ["N", 0.0, 0.0, 0.0678], ["N", 0.1667, 0.3333, 0.0678], ["N", 0.3333, 0.6667, 0.0678], ["N", 0.3333, 0.1667, 0.0678], ["N", 0.5, 0.5, 0.0678], ["N", 0.6667, 0.8333, 0.0678], ["N", 0.5, 0.0, 0.0678], ["N", 0.6667, 0.3333, 0.0678], ["N", 0.8333, 0.6667, 0.0678], ["N", 0.8333, 0.1667, 0.0678], ["Ga", 0.0, 0.5, 0.1087], ["Ga", 0.1667, 0.8333, 0.1087], ["Ga", 0.0, 0.0, 0.1087], ["Ga", 0.1667, 0.3333, 0.1087], ["Ga", 0.3333, 0.6667, 0.1087], ["Ga", 0.3333, 0.1667, 0.1087], ["Ga", 0.5, 0.5, 0.1087], ["Ga", 0.6667, 0.8333, 0.1087], ["Ga", 0.5, 0.0, 0.1087], ["Ga", 0.6667, 0.3333, 0.1087], ["Ga", 0.8333, 0.6667, 0.1087], ["Ga", 0.8333, 0.1667, 0.1087], ["N", 0.1667, 0.6667, 0.1221], ["N", 0.3333, 1.0, 0.1221], ["N", 0.1667, 0.1667, 0.1221], ["N", 0.3333, 0.5, 0.1221], ["N", 0.5, 0.8333, 0.1221], ["N", 0.5, 0.3333, 0.1221], ["N", 0.6667, 0.6667, 0.1221], ["N", 0.8333, 1.0, 0.1221], ["N", 0.6667, 0.1667, 0.1221], ["N", 0.8333, 0.5, 0.1221], ["N", 0.0, 0.8333, 0.1221], ["N", 1.0, 0.3333, 0.1221], ["Ga", 0.1667, 0.6667, 0.1631], ["Ga", 0.3333, 1.0, 0.1631], ["Ga", 0.1667, 0.1667, 0.1631], ["Ga", 0.3333, 0.5, 0.1631], ["Ga", 0.5, 0.8333, 0.1631], ["Ga", 0.5, 0.3333, 0.1631], ["Ga", 0.6667, 0.6667, 0.1631], ["Ga", 0.8333, 1.0, 0.1631], ["Ga", 0.6667, 0.1667, 0.1631], ["Ga", 0.8333, 0.5, 0.1631], ["Ga", 0.0, 0.8333, 0.1631], ["Ga", 1.0, 0.3333, 0.1631], ["N", 0.0, 0.5, 0.1765], ["N", 0.1667, 0.8333, 0.1765], ["N", 0.0, 0.0, 0.1765], ["N", 0.1667, 0.3333, 0.1765], ["N", 0.3333, 0.6667, 0.1765], ["N", 0.3333, 0.1667, 0.1765], ["N", 0.5, 0.5, 0.1765], ["N", 0.6667, 0.8333, 0.1765], ["N", 0.5, 0.0, 0.1765], ["N", 0.6667, 0.3333, 0.1765], ["N", 0.8333, 0.6667, 0.1765], ["N", 0.8333, 0.1667, 0.1765], ["Ga", 0.0, 0.5, 0.2175], ["Ga", 0.1667, 0.8333, 0.2175], ["Ga", 0.0, 0.0, 0.2175], ["Ga", 0.1667, 0.3333, 0.2175], ["Ga", 0.3333, 0.6667, 0.2175], ["Ga", 0.3333, 0.1667, 0.2175], ["Ga", 0.5, 0.5, 0.2175], ["Ga", 0.6667, 0.8333, 0.2175], ["Ga", 0.5, 0.0, 0.2175], ["Ga", 0.6667, 0.3333, 0.2175], ["Ga", 0.8333, 0.6667, 0.2175], ["Ga", 0.8333, 0.1667, 0.2175], ["N", 0.1667, 0.6667, 0.2309], ["N", 0.3333, 1.0, 0.2309], ["N", 0.1667, 0.1667, 0.2309], ["N", 0.3333, 0.5, 0.2309], ["N", 0.5, 0.8333, 0.2309], ["N", 0.5, 0.3333, 0.2309], ["N", 0.6667, 0.6667, 0.2309], ["N", 0.8333, 1.0, 0.2309], ["N", 0.6667, 0.1667, 0.2309], ["N", 0.8333, 0.5, 0.2309], ["N", 0.0, 0.8333, 0.2309], ["N", 1.0, 0.3333, 0.2309], ["H", 0.3333, 1.0, 0.2522], ["H", 0.1667, 0.1667, 0.2522], ["H", 0.3333, 0.5, 0.2522], ["H", 0.5, 0.8333, 0.2522], ["H", 0.6667, 0.6667, 0.2522], ["H", 0.6667, 0.1667, 0.2522], ["H", 0.8333, 0.5, 0.2522], ["H", 0.0, 0.8333, 0.2522], ["H", 1.0, 0.3333, 0.2522], ["O", 0.6837, 0.6254, 0.8332], ["B", 0.9981, 0.3164, 0.6895], ["O", 0.4271, 0.795, 0.784], ["O", 0.4585, 0.4848, 0.8516], ["O", 0.0391, 0.8911, 0.8931], ["O", 0.2533, 0.2031, 0.6749], ["O", 0.4594, 0.7696, 0.9304], ["B", 0.4665, 0.3216, 0.6256], ["O", 0.1541, 0.3331, 0.7875], ["O", 0.0142, 0.8704, 0.6682], ["B", 0.2515, 0.9976, 0.9492], ["B", 0.1526, 0.7296, 0.7217], ["B", 0.957, 0.3861, 0.9142], ["O", 0.265, 0.434, 0.7428], ["O", 0.0244, 0.5589, 0.8147], ["O", 0.6755, 0.792, 0.6239], ["B", 0.2527, 0.4356, 0.7711], ["Pr", 0.551, 0.6055, 0.672], ["O", 0.243, 0.9831, 0.9206], ["O", 0.8555, 0.5185, 0.8487], ["B", 0.8308, 0.0531, 0.8107], ["B", 0.7418, 0.4154, 0.7299], ["B", 0.4888, 0.7863, 0.8601], ["B", 0.5027, 0.2948, 0.7478], ["O", 0.6396, 0.8564, 0.668], ["O", 0.7263, 0.6861, 0.7369], ["O", 0.6386, 0.5565, 0.9307], ["B", 0.9322, 0.5261, 0.7346], ["O", 0.4255, 0.4754, 0.7059], ["B", 0.8146, 0.7339, 0.7141], ["O", 0.0053, 0.0805, 0.6689], ["O", 0.5614, 0.1797, 0.8889], ["O", 0.8253, 0.6415, 0.6261], ["O", 0.1982, 0.3575, 0.6233], ["O", 0.6363, 0.9817, 0.6275], ["O", 0.2851, 0.8061, 0.731], ["B", 0.9431, 0.3505, 0.6386], ["B", 0.1821, 0.1463, 0.8405], ["B", 0.5376, 0.8641, 0.9516], ["O", 0.2458, 0.2875, 0.843], ["B", 0.1253, 0.1973, 0.6768], ["B", 0.312, 0.9756, 0.6391], ["B", 0.6687, 0.8899, 0.8444], ["O", 0.823, 0.3488, 0.9234], ["O", 0.0803, 0.0625, 0.8593], ["O", 0.8292, 0.4395, 0.7533], ["Pr", 0.9273, 0.6166, 0.6612], ["B", 0.0305, 0.2146, 0.7816], ["O", 0.8797, 0.5978, 0.8952], ["B", 0.8891, 0.2157, 0.7384], ["B", 0.4394, 0.6898, 0.7743], ["O", 0.6977, 0.0051, 0.7069], ["B", 0.2141, 0.9548, 0.8268], ["O", 0.0334, 0.5047, 0.8993], ["O", 0.0178, 0.3091, 0.9218], ["O", 0.5102, 0.2193, 0.7681], ["O", 0.8785, 0.2246, 0.6263], ["O", 0.6061, 0.3527, 0.7261], ["B", 0.7424, 0.6286, 0.9455], ["B", 0.557, 0.177, 0.8624], ["B", 0.3255, 0.4681, 0.6256], ["O", 0.1231, 0.876, 0.8487], ["O", 0.3564, 0.7032, 0.8646], ["O", 0.1163, 0.7385, 0.9104], ["O", 0.1779, 0.009, 0.7044], ["O", 0.2344, 0.0873, 0.8221], ["B", 0.002, 0.9719, 0.6534], ["O", 0.5525, 0.1776, 0.8363], ["B", 0.2996, 0.4254, 0.9504], ["O", 0.6575, 0.495, 0.8742], ["O", 0.3495, 0.1994, 0.6215], ["O", 0.5368, 0.7013, 0.7548], ["B", 0.0595, 0.8772, 0.6983], ["O", 0.6634, 0.6416, 0.7852], ["B", 0.0749, 0.9415, 0.8665], ["O", 0.362, 0.3044, 0.8866], ["O", 0.3993, 0.413, 0.9648], ["B", 0.655, 0.0481, 0.7291], ["B", 0.4181, 0.8684, 0.7215], ["B", 0.0094, 0.6153, 0.9007], ["O", 0.9786, 0.2006, 0.7549], ["O", 0.4501, 0.0167, 0.6267], ["O", 0.3165, 0.0298, 0.6645], ["O", 0.5015, 0.9582, 0.9615], ["O", 0.9441, 0.4547, 0.9643], ["O", 0.3268, 0.5148, 0.9287], ["B", 0.6463, 0.6777, 0.7589], ["B", 0.6577, 0.8799, 0.6399], ["O", 0.6005, 0.3493, 0.6251], ["B", 0.3667, 0.4131, 0.7302], ["O", 0.9536, 0.3668, 0.6677], ["O", 0.363, 0.6063, 0.6255], ["O", 0.9287, 0.2929, 0.7141], ["O", 0.8445, 0.6067, 0.8032], ["B", 0.5534, 0.0165, 0.6436], ["O", 0.619, 0.7987, 0.8673], ["O", 0.0684, 0.6145, 0.7383], ["O", 0.8494, 0.499, 0.7101], ["O", 0.8439, 0.6939, 0.9626], ["O", 0.9483, 0.8365, 0.718], ["O", 0.9899, 0.9703, 0.6257], ["O", 0.452, 0.4506, 0.6262], ["O", 0.2829, 0.9027, 0.8131], ["O", 0.1595, 0.3303, 0.9608], ["O", 0.7412, 0.086, 0.8003], ["B", 0.9101, 0.5615, 0.8219], ["O", 0.1005, 0.7608, 0.6986], ["O", 0.1617, 0.8879, 0.9651], ["O", 0.7486, 0.1538, 0.7454], ["O", 0.3988, 0.3281, 0.7458], ["O", 0.4595, 0.8227, 0.6992], ["O", 0.5451, 0.8919, 0.8374], ["O", 0.7639, 0.6697, 0.6887], ["O", 0.9706, 0.1176, 0.8022], ["B", 0.8187, 0.3839, 0.9509], ["Pr", 0.5245, 0.0507, 0.7926], ["B", 0.5973, 0.5355, 0.8531], ["O", 0.7949, 0.9536, 0.8323], ["B", 0.7992, 0.5388, 0.8719], ["B", 0.2508, 0.0801, 0.6813], ["B", 0.7317, 0.6225, 0.807], ["O", 0.1169, 0.308, 0.6867], ["O", 0.5153, 0.9844, 0.7367], ["B", 0.1309, 0.8682, 0.9081], ["B", 0.0206, 0.2689, 0.9484], ["O", 0.3417, 0.1313, 0.9595], ["O", 0.9139, 0.1746, 0.9638], ["Pr", 0.2535, 0.6763, 0.8211], ["B", 0.36, 0.6444, 0.9404], ["O", 0.6891, 0.3463, 0.9618], ["O", 0.2924, 0.6321, 0.9652], ["O", 0.9846, 0.4773, 0.6254], ["O", 0.3411, 0.5573, 0.7857], ["B", 0.5917, 0.9295, 0.6867], ["O", 0.6435, 0.8476, 0.9627], ["B", 0.3534, 0.3571, 0.8617], ["O", 0.2015, 0.8701, 0.6261], ["O", 0.56, 0.0251, 0.6709], ["Pr", 0.503, 0.3088, 0.9194]]}, "structure_after_r2scan": {"lattice_angstrom": [[9.567, 5.524, 0.0], [-9.567, 5.524, 0.0], [0.0, 0.0, 47.766]], "sites_fractional": [["Ga", 0.9972, 0.4968, 0.5869], ["Ga", 0.1691, 0.836, 0.5884], ["Ga", 0.9969, 0.9951, 0.5891], ["Ga", 0.1631, 0.3293, 0.5857], ["Ga", 0.3339, 0.6593, 0.5882], ["Ga", 0.3282, 0.1653, 0.5835], ["Ga", 0.4994, 0.4995, 0.5828], ["Ga", 0.6681, 0.8311, 0.586], ["Ga", 0.4968, 0.9996, 0.5865], ["Ga", 0.6593, 0.3355, 0.5888], ["Ga", 0.8315, 0.6631, 0.5918], ["Ga", 0.8363, 0.1732, 0.5897], ["N", 0.1687, 0.6667, 0.5758], ["N", 0.3318, 0.9991, 0.5728], ["N", 0.1585, 0.161, 0.5733], ["N", 0.3317, 0.4967, 0.5717], ["N", 0.4972, 0.8311, 0.575], ["N", 0.4975, 0.3329, 0.5713], ["N", 0.6688, 0.6644, 0.5735], ["N", 0.8335, 0.0037, 0.5753], ["N", 0.6651, 0.1687, 0.576], ["N", 0.8293, 0.497, 0.5749], ["N", 0.9984, 0.8281, 0.5752], ["N", 0.0006, 0.3339, 0.5729], ["Ga", 0.1671, 0.6669, 0.5339], ["Ga", 0.3327, 0.9991, 0.5324], ["Ga", 0.1644, 0.1656, 0.5327], ["Ga", 0.3327, 0.4996, 0.5319], ["Ga", 0.4992, 0.8326, 0.5334], ["Ga", 0.5006, 0.3334, 0.5316], ["Ga", 0.6686, 0.6666, 0.5328], ["Ga", 0.8347, 0.002, 0.5339], ["Ga", 0.6674, 0.168, 0.5341], ["Ga", 0.8323, 0.5001, 0.534], ["Ga", 0.9993, 0.832, 0.5342], ["Ga", 0.9999, 0.3334, 0.5328], ["N", 0.0, 0.5, 0.5196], ["N", 0.1667, 0.8333, 0.5196], ["N", 0.0, 0.0, 0.5196], ["N", 0.1667, 0.3333, 0.5196], ["N", 0.3333, 0.6667, 0.5196], ["N", 0.3333, 0.1667, 0.5196], ["N", 0.5, 0.5, 0.5196], ["N", 0.6667, 0.8333, 0.5196], ["N", 0.5, 0.0, 0.5196], ["N", 0.6667, 0.3333, 0.5196], ["N", 0.8333, 0.6667, 0.5196], ["N", 0.8333, 0.1667, 0.5196], ["Ga", 0.0, 0.5, 0.4786], ["Ga", 0.1667, 0.8333, 0.4786], ["Ga", 0.0, 0.0, 0.4786], ["Ga", 0.1667, 0.3333, 0.4786], ["Ga", 0.3333, 0.6667, 0.4786], ["Ga", 0.3333, 0.1667, 0.4786], ["Ga", 0.5, 0.5, 0.4786], ["Ga", 0.6667, 0.8333, 0.4786], ["Ga", 0.5, 0.0, 0.4786], ["Ga", 0.6667, 0.3333, 0.4786], ["Ga", 0.8333, 0.6667, 0.4786], ["Ga", 0.8333, 0.1667, 0.4786], ["N", 0.1667, 0.6667, 0.4652], ["N", 0.3333, 1.0, 0.4652], ["N", 0.1667, 0.1667, 0.4652], ["N", 0.3333, 0.5, 0.4652], ["N", 0.5, 0.8333, 0.4652], ["N", 0.5, 0.3333, 0.4652], ["N", 0.6667, 0.6667, 0.4652], ["N", 0.8333, 1.0, 0.4652], ["N", 0.6667, 0.1667, 0.4652], ["N", 0.8333, 0.5, 0.4652], ["N", 0.0, 0.8333, 0.4652], ["N", 1.0, 0.3333, 0.4652], ["Ga", 0.1667, 0.6667, 0.4243], ["Ga", 0.3333, 1.0, 0.4243], ["Ga", 0.1667, 0.1667, 0.4243], ["Ga", 0.3333, 0.5, 0.4243], ["Ga", 0.5, 0.8333, 0.4243], ["Ga", 0.5, 0.3333, 0.4243], ["Ga", 0.6667, 0.6667, 0.4243], ["Ga", 0.8333, 1.0, 0.4243], ["Ga", 0.6667, 0.1667, 0.4243], ["Ga", 0.8333, 0.5, 0.4243], ["Ga", 0.0, 0.8333, 0.4243], ["Ga", 1.0, 0.3333, 0.4243], ["N", 0.0, 0.5, 0.4109], ["N", 0.1667, 0.8333, 0.4109], ["N", 0.0, 0.0, 0.4109], ["N", 0.1667, 0.3333, 0.4109], ["N", 0.3333, 0.6667, 0.4109], ["N", 0.3333, 0.1667, 0.4109], ["N", 0.5, 0.5, 0.4109], ["N", 0.6667, 0.8333, 0.4109], ["N", 0.5, 0.0, 0.4109], ["N", 0.6667, 0.3333, 0.4109], ["N", 0.8333, 0.6667, 0.4109], ["N", 0.8333, 0.1667, 0.4109], ["Ga", 0.0, 0.5, 0.3699], ["Ga", 0.1667, 0.8333, 0.3699], ["Ga", 0.0, 0.0, 0.3699], ["Ga", 0.1667, 0.3333, 0.3699], ["Ga", 0.3333, 0.6667, 0.3699], ["Ga", 0.3333, 0.1667, 0.3699], ["Ga", 0.5, 0.5, 0.3699], ["Ga", 0.6667, 0.8333, 0.3699], ["Ga", 0.5, 0.0, 0.3699], ["Ga", 0.6667, 0.3333, 0.3699], ["Ga", 0.8333, 0.6667, 0.3699], ["Ga", 0.8333, 0.1667, 0.3699], ["N", 0.1667, 0.6667, 0.3565], ["N", 0.3333, 1.0, 0.3565], ["N", 0.1667, 0.1667, 0.3565], ["N", 0.3333, 0.5, 0.3565], ["N", 0.5, 0.8333, 0.3565], ["N", 0.5, 0.3333, 0.3565], ["N", 0.6667, 0.6667, 0.3565], ["N", 0.8333, 1.0, 0.3565], ["N", 0.6667, 0.1667, 0.3565], ["N", 0.8333, 0.5, 0.3565], ["N", 0.0, 0.8333, 0.3565], ["N", 1.0, 0.3333, 0.3565], ["H", 0.3333, 1.0, 0.3351], ["H", 0.1667, 0.1667, 0.3351], ["H", 0.3333, 0.5, 0.3351], ["H", 0.5, 0.8333, 0.3351], ["H", 0.6667, 0.6667, 0.3351], ["H", 0.6667, 0.1667, 0.3351], ["H", 0.8333, 0.5, 0.3351], ["H", 0.0, 0.8333, 0.3351], ["H", 1.0, 0.3333, 0.3351], ["Ga", 0.9972, 0.5006, 0.0007], ["Ga", 0.1702, 0.842, 0.9996], ["Ga", 0.0007, 0.999, 0.0048], ["Ga", 0.1673, 0.3344, 0.0012], ["Ga", 0.3301, 0.6682, 0.0016], ["Ga", 0.3407, 0.1647, 0.9976], ["Ga", 0.489, 0.4926, 0.9994], ["Ga", 0.6612, 0.8322, 0.9996], ["Ga", 0.5053, 0.9973, 0.9987], ["Ga", 0.6711, 0.3348, 0.9999], ["Ga", 0.8311, 0.6672, 0.0011], ["Ga", 0.8447, 0.1687, 0.9991], ["N", 0.1617, 0.6707, 0.013], ["N", 0.3418, 0.0026, 0.0136], ["N", 0.1714, 0.1663, 0.012], ["N", 0.33, 0.4997, 0.0147], ["N", 0.4978, 0.8312, 0.0149], ["N", 0.502, 0.3321, 0.0125], ["N", 0.6598, 0.6625, 0.012], ["N", 0.8328, 0.9971, 0.0135], ["N", 0.6746, 0.1673, 0.0118], ["N", 0.8321, 0.5031, 0.0143], ["N", 0.9982, 0.8321, 0.0142], ["N", 0.004, 0.3367, 0.0144], ["Ga", 0.1658, 0.6674, 0.054], ["Ga", 0.3353, 0.0005, 0.0539], ["Ga", 0.1691, 0.1678, 0.0543], ["Ga", 0.3334, 0.5005, 0.0548], ["Ga", 0.4995, 0.8335, 0.0547], ["Ga", 0.5004, 0.3331, 0.0536], ["Ga", 0.6649, 0.6659, 0.0536], ["Ga", 0.8318, 0.9996, 0.0547], ["Ga", 0.6674, 0.1662, 0.0534], ["Ga", 0.833, 0.5002, 0.0546], ["Ga", 0.0, 0.832, 0.055], ["Ga", 0.0004, 0.3339, 0.0546], ["N", 0.0, 0.5, 0.0678], ["N", 0.1667, 0.8333, 0.0678], ["N", 0.0, 0.0, 0.0678], ["N", 0.1667, 0.3333, 0.0678], ["N", 0.3333, 0.6667, 0.0678], ["N", 0.3333, 0.1667, 0.0678], ["N", 0.5, 0.5, 0.0678], ["N", 0.6667, 0.8333, 0.0678], ["N", 0.5, 0.0, 0.0678], ["N", 0.6667, 0.3333, 0.0678], ["N", 0.8333, 0.6667, 0.0678], ["N", 0.8333, 0.1667, 0.0678], ["Ga", 0.0, 0.5, 0.1087], ["Ga", 0.1667, 0.8333, 0.1087], ["Ga", 0.0, 0.0, 0.1087], ["Ga", 0.1667, 0.3333, 0.1087], ["Ga", 0.3333, 0.6667, 0.1087], ["Ga", 0.3333, 0.1667, 0.1087], ["Ga", 0.5, 0.5, 0.1087], ["Ga", 0.6667, 0.8333, 0.1087], ["Ga", 0.5, 0.0, 0.1087], ["Ga", 0.6667, 0.3333, 0.1087], ["Ga", 0.8333, 0.6667, 0.1087], ["Ga", 0.8333, 0.1667, 0.1087], ["N", 0.1667, 0.6667, 0.1221], ["N", 0.3333, 1.0, 0.1221], ["N", 0.1667, 0.1667, 0.1221], ["N", 0.3333, 0.5, 0.1221], ["N", 0.5, 0.8333, 0.1221], ["N", 0.5, 0.3333, 0.1221], ["N", 0.6667, 0.6667, 0.1221], ["N", 0.8333, 1.0, 0.1221], ["N", 0.6667, 0.1667, 0.1221], ["N", 0.8333, 0.5, 0.1221], ["N", 0.0, 0.8333, 0.1221], ["N", 1.0, 0.3333, 0.1221], ["Ga", 0.1667, 0.6667, 0.1631], ["Ga", 0.3333, 1.0, 0.1631], ["Ga", 0.1667, 0.1667, 0.1631], ["Ga", 0.3333, 0.5, 0.1631], ["Ga", 0.5, 0.8333, 0.1631], ["Ga", 0.5, 0.3333, 0.1631], ["Ga", 0.6667, 0.6667, 0.1631], ["Ga", 0.8333, 1.0, 0.1631], ["Ga", 0.6667, 0.1667, 0.1631], ["Ga", 0.8333, 0.5, 0.1631], ["Ga", 0.0, 0.8333, 0.1631], ["Ga", 1.0, 0.3333, 0.1631], ["N", 0.0, 0.5, 0.1765], ["N", 0.1667, 0.8333, 0.1765], ["N", 0.0, 0.0, 0.1765], ["N", 0.1667, 0.3333, 0.1765], ["N", 0.3333, 0.6667, 0.1765], ["N", 0.3333, 0.1667, 0.1765], ["N", 0.5, 0.5, 0.1765], ["N", 0.6667, 0.8333, 0.1765], ["N", 0.5, 0.0, 0.1765], ["N", 0.6667, 0.3333, 0.1765], ["N", 0.8333, 0.6667, 0.1765], ["N", 0.8333, 0.1667, 0.1765], ["Ga", 0.0, 0.5, 0.2175], ["Ga", 0.1667, 0.8333, 0.2175], ["Ga", 0.0, 0.0, 0.2175], ["Ga", 0.1667, 0.3333, 0.2175], ["Ga", 0.3333, 0.6667, 0.2175], ["Ga", 0.3333, 0.1667, 0.2175], ["Ga", 0.5, 0.5, 0.2175], ["Ga", 0.6667, 0.8333, 0.2175], ["Ga", 0.5, 0.0, 0.2175], ["Ga", 0.6667, 0.3333, 0.2175], ["Ga", 0.8333, 0.6667, 0.2175], ["Ga", 0.8333, 0.1667, 0.2175], ["N", 0.1667, 0.6667, 0.2309], ["N", 0.3333, 1.0, 0.2309], ["N", 0.1667, 0.1667, 0.2309], ["N", 0.3333, 0.5, 0.2309], ["N", 0.5, 0.8333, 0.2309], ["N", 0.5, 0.3333, 0.2309], ["N", 0.6667, 0.6667, 0.2309], ["N", 0.8333, 1.0, 0.2309], ["N", 0.6667, 0.1667, 0.2309], ["N", 0.8333, 0.5, 0.2309], ["N", 0.0, 0.8333, 0.2309], ["N", 1.0, 0.3333, 0.2309], ["H", 0.3333, 1.0, 0.2522], ["H", 0.1667, 0.1667, 0.2522], ["H", 0.3333, 0.5, 0.2522], ["H", 0.5, 0.8333, 0.2522], ["H", 0.6667, 0.6667, 0.2522], ["H", 0.6667, 0.1667, 0.2522], ["H", 0.8333, 0.5, 0.2522], ["H", 0.0, 0.8333, 0.2522], ["H", 1.0, 0.3333, 0.2522], ["O", 0.7209, 0.6462, 0.8344], ["B", 0.014, 0.3188, 0.6888], ["O", 0.5182, 0.8648, 0.7868], ["O", 0.4938, 0.5068, 0.8526], ["O", 0.0906, 0.9024, 0.8879], ["O", 0.2835, 0.2237, 0.6749], ["O", 0.4598, 0.7785, 0.9295], ["B", 0.461, 0.3188, 0.6257], ["O", 0.224, 0.3963, 0.7826], ["O", 0.0414, 0.8915, 0.6694], ["B", 0.2667, 0.0114, 0.9491], ["B", 0.1788, 0.754, 0.7244], ["B", 0.9659, 0.3901, 0.9143], ["O", 0.3371, 0.4997, 0.7377], ["O", 0.0709, 0.6069, 0.812], ["O", 0.6793, 0.7953, 0.6234], ["B", 0.3156, 0.5014, 0.7657], ["Pr", 0.6195, 0.6187, 0.6637], ["O", 0.273, 0.9919, 0.921], ["O", 0.8944, 0.5396, 0.8463], ["B", 0.8946, 0.1504, 0.812], ["B", 0.7805, 0.4281, 0.7235], ["B", 0.5463, 0.8611, 0.8557], ["B", 0.546, 0.3284, 0.74], ["O", 0.6206, 0.8421, 0.6669], ["O", 0.764, 0.6918, 0.7387], ["O", 0.6523, 0.5491, 0.9278], ["B", 0.9667, 0.5351, 0.7324], ["O", 0.4682, 0.5101, 0.6972], ["B", 0.8488, 0.7488, 0.7159], ["O", 0.0383, 0.1045, 0.6659], ["O", 0.5816, 0.1863, 0.8827], ["O", 0.8189, 0.6379, 0.6294], ["O", 0.1995, 0.3644, 0.6236], ["O", 0.6416, 0.9847, 0.627], ["O", 0.3062, 0.8396, 0.7357], ["B", 0.9536, 0.3609, 0.6386], ["B", 0.2153, 0.1772, 0.8383], ["B", 0.5396, 0.8688, 0.9511], ["O", 0.276, 0.3167, 0.8432], ["B", 0.1551, 0.2172, 0.6766], ["B", 0.3189, 0.9762, 0.6395], ["B", 0.7298, 0.9792, 0.8445], ["O", 0.8306, 0.3573, 0.9227], ["O", 0.1237, 0.0844, 0.8578], ["O", 0.8551, 0.4413, 0.7484], ["Pr", 0.9763, 0.6497, 0.6616], ["B", 0.0906, 0.2876, 0.7795], ["O", 0.9113, 0.6148, 0.893], ["B", 0.9167, 0.2241, 0.7379], ["B", 0.5094, 0.7563, 0.7733], ["O", 0.7052, 0.9954, 0.7052], ["B", 0.266, 0.0056, 0.8205], ["O", 0.0515, 0.5103, 0.9009], ["O", 0.0163, 0.3038, 0.9218], ["O", 0.5548, 0.2546, 0.7603], ["O", 0.88, 0.2349, 0.6261], ["O", 0.6481, 0.3763, 0.7172], ["B", 0.7475, 0.6256, 0.9439], ["B", 0.5793, 0.2055, 0.8565], ["B", 0.3276, 0.4745, 0.6262], ["O", 0.1951, 0.9213, 0.844], ["O", 0.4136, 0.7684, 0.8572], ["O", 0.1417, 0.7457, 0.9121], ["O", 0.2056, 0.0338, 0.7053], ["O", 0.2635, 0.1278, 0.817], ["B", 0.024, 0.986, 0.6533], ["O", 0.5717, 0.2324, 0.8314], ["B", 0.3066, 0.4342, 0.9496], ["O", 0.6891, 0.4974, 0.8723], ["O", 0.3436, 0.198, 0.6211], ["O", 0.6041, 0.7606, 0.7538], ["B", 0.0875, 0.9014, 0.7002], ["O", 0.6953, 0.6761, 0.787], ["B", 0.1333, 0.9689, 0.8627], ["O", 0.3891, 0.3233, 0.8867], ["O", 0.4095, 0.4292, 0.9641], ["B", 0.6806, 0.0409, 0.7293], ["B", 0.435, 0.8938, 0.7238], ["B", 0.0343, 0.6255, 0.901], ["O", 0.0321, 0.2793, 0.7536], ["O", 0.4547, 0.0182, 0.6264], ["O", 0.3282, 0.0377, 0.664], ["O", 0.5106, 0.968, 0.9613], ["O", 0.9502, 0.4559, 0.9641], ["O", 0.3271, 0.5235, 0.9284], ["B", 0.6926, 0.7107, 0.7597], ["B", 0.6526, 0.8776, 0.6397], ["O", 0.5945, 0.3454, 0.6251], ["B", 0.4208, 0.4603, 0.7231], ["O", 0.981, 0.3786, 0.6668], ["O", 0.3676, 0.6121, 0.6245], ["O", 0.9255, 0.2728, 0.7108], ["O", 0.8743, 0.6301, 0.8017], ["B", 0.5614, 0.0227, 0.6434], ["O", 0.6735, 0.8684, 0.8636], ["O", 0.0984, 0.6298, 0.7387], ["O", 0.8998, 0.5124, 0.7059], ["O", 0.8417, 0.694, 0.9624], ["O", 0.9765, 0.8642, 0.7193], ["O", 0.9918, 0.9612, 0.626], ["O", 0.4511, 0.4507, 0.6254], ["O", 0.337, 0.9634, 0.8045], ["O", 0.1666, 0.3344, 0.9603], ["O", 0.8122, 0.1968, 0.8037], ["B", 0.9494, 0.5918, 0.8197], ["O", 0.1275, 0.7849, 0.7009], ["O", 0.1639, 0.9101, 0.9652], ["O", 0.7855, 0.127, 0.7471], ["O", 0.4492, 0.3708, 0.7381], ["O", 0.4566, 0.8403, 0.7002], ["O", 0.6091, 0.9896, 0.839], ["O", 0.809, 0.6817, 0.6904], ["O", 0.0293, 0.199, 0.8014], ["B", 0.8253, 0.3881, 0.9505], ["Pr", 0.5871, 0.1117, 0.7901], ["B", 0.6307, 0.5494, 0.8529], ["O", 0.8571, 0.0471, 0.833], ["B", 0.8329, 0.5513, 0.8694], ["B", 0.2758, 0.0989, 0.6818], ["B", 0.7643, 0.6481, 0.8075], ["O", 0.139, 0.3202, 0.6881], ["O", 0.5461, 0.0033, 0.7376], ["B", 0.1671, 0.8776, 0.9067], ["B", 0.0261, 0.2681, 0.9483], ["O", 0.3594, 0.1441, 0.9594], ["O", 0.9242, 0.1729, 0.9647], ["Pr", 0.3026, 0.7412, 0.8154], ["B", 0.3612, 0.653, 0.9397], ["O", 0.6954, 0.3483, 0.9615], ["O", 0.2965, 0.6436, 0.9648], ["O", 0.9934, 0.4888, 0.6255], ["O", 0.3886, 0.628, 0.78], ["B", 0.5893, 0.9274, 0.6868], ["O", 0.6393, 0.8433, 0.9625], ["B", 0.3839, 0.3805, 0.8621], ["O", 0.2068, 0.8655, 0.6272], ["O", 0.5713, 0.0336, 0.6704], ["Pr", 0.5291, 0.3032, 0.9159]]}, "definitions": "The barrier for holes is the channel's valence edge less the insulator's, and that for electrons is the insulator's conduction edge less the channel's. By our own rule, the glass's valence edge passes over one filled level for every 20 anions, which in oxides usually puts it 0.2 to 0.7 eV under the highest, and with nitrogen can put it further. Its conduction edge passes over up to as many empty levels that are spread over fewer than ten atoms.", "run_times": ["r²SCAN and HSE06 on the channel's crystal in our DFT code (4 atoms): 11 s on 16 vCPUs (Intel Xeon).", "melt, quench and vibrations of the glass with PET-MAD, 6 runs (125 atoms): 2,729 to 3,702 s each on 4 vCPUs (AMD EPYC).", "r²SCAN relaxation of the glass in our DFT code, 6 runs (125 atoms): 337 to 1,354 s each on 16 vCPUs (Intel Xeon).", "levels of the glass in our DFT code, once with HSE06 and twice with dielectric-dependent PBE0, 6 runs (125 atoms): 328 to 942 s each on 16 vCPUs (Intel Xeon).", "melt and quench of the insulator on the channel with PET-MAD, 10 runs (307 atoms): 874 to 2,074 s each on 16 vCPUs (AMD EPYC, Intel Xeon).", "r²SCAN relaxation of the stack in our DFT code, 10 runs (397 atoms): 694 to 1,571 s each on 16 vCPUs (Intel Xeon)."]}